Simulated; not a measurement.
{"formula": "KBiP4O12", "space_group": "P2_1/c", "property": "relaxed structure and formation energy", "method": {"name": "r²SCAN", "program": "dft", "known_error": "On oxides and halides in our tests, it missed measured formation enthalpies by 0.07 eV per atom and volumes by 1% on average. Its competing phases and elements may have used any of our builds. Put on one zero, their energies agreed within 0.13 meV per atom in nine of ten, but about one magnetic run in fifty ended in another state."}, "notes": ["A learned potential took the relaxation's first steps, and DFT finished it. No distortion of lower symmetry was looked for, except any that an order of spins or orbitals brings, so the crystal may be unstable against one.", "The values with spin–orbit coupling rest on a further run, with no atom moved. All the others leave it out. In our tests on four compounds of Pb, formation energies lay 0.12 eV per atom below measured enthalpies on average without the coupling, and 0.03 below with it.", "The hull is built from a list of measured and predicted phases of these elements, in the same method. Most of those were relaxed by a learned potential and then loosely by DFT, which in a few left the potential's cell as it was.", "Without spin–orbit coupling, which lowers free atoms of Tl, Pb, Bi and Po, the cohesive energy is too high.", "A label such as P1 counts that element's sites, in the structure's order.", "The formation energy is relative to bcc K, rhombohedral Bi, black P (measured enthalpies usually start from red P or else from white P, which lies higher) and O₂ molecules.", "Our list of phases has no other structure of this formula, so none was compared.", "With spin–orbit coupling a gap in r²SCAN is usually too narrow, so it needn't be nearer the real one than the gap without."], "caution": "Some of these results are doubtful; see the notes after them.", "structure": {"cell": {"a": 10.49, "b": 9.05, "c": 12.838, "beta": 126.09}, "sites": [["K", "4e", 0.2541, 0.0752, 0.0465], ["Bi", "4e", 0.3154, 0.7255, 0.8147], ["P", "4e", 0.017, 0.022, 0.2644], ["P", "4e", 0.1957, 0.6047, 0.0167], ["P", "4e", 0.3165, 0.1703, 0.3559], ["P", "4e", 0.3834, 0.0955, 0.7395], ["O", "4e", 0.0348, 0.5471, 0.8876], ["O", "4e", 0.0576, 0.5888, 0.7018], ["O", "4e", 0.1429, 0.5894, 0.3193], ["O", "4e", 0.147, 0.1512, 0.3281], ["O", "4e", 0.1567, 0.7103, 0.0832], ["O", "4e", 0.257, 0.0497, 0.5928], ["O", "4e", 0.271, 0.2051, 0.7505], ["O", "4e", 0.3052, 0.6506, 0.9848], ["O", "4e", 0.3618, 0.0351, 0.3182], ["O", "4e", 0.4202, 0.2352, 0.4875], ["O", "4e", 0.4303, 0.5339, 0.3269], ["O", "4e", 0.4892, 0.6853, 0.7474]], "relaxed_in": "r²SCAN", "before_relaxation": {"source": "a measured one from the Crystallography Open Database", "space_group": "P2_1/c", "cell": {"a": 10.443, "b": 8.989, "c": 12.796, "beta": 126}, "sites": [["K", "4e", 0.2498, 0.0715, 0.046], ["Bi", "4e", 0.317, 0.7249, 0.8166], ["P", "4e", 0.0174, 0.0232, 0.265], ["P", "4e", 0.195, 0.606, 0.0168], ["P", "4e", 0.3171, 0.1719, 0.3566], ["P", "4e", 0.3823, 0.0947, 0.7388], ["O", "4e", 0.0357, 0.5472, 0.8877], ["O", "4e", 0.0579, 0.5862, 0.7021], ["O", "4e", 0.1427, 0.5919, 0.3181], ["O", "4e", 0.1473, 0.1537, 0.3294], ["O", "4e", 0.1551, 0.7131, 0.082], ["O", "4e", 0.2565, 0.0476, 0.594], ["O", "4e", 0.2722, 0.206, 0.7511], ["O", "4e", 0.3045, 0.6505, 0.9847], ["O", "4e", 0.3636, 0.0342, 0.3214], ["O", "4e", 0.4215, 0.2378, 0.4875], ["O", "4e", 0.431, 0.5346, 0.3278], ["O", "4e", 0.4907, 0.684, 0.7488]]}}, "values": {"formation_energy_eV_per_atom": -2.256, "energy_above_hull_meV_per_atom": 0, "cohesive_energy_eV_per_atom": 5.08, "band_gap_eV": 5.66, "gap_is_direct": false, "least_direct_gap_eV": 5.71, "density_g_per_cm3": 3.8, "volume_Å3_per_atom": 13.68, "magnetic_order": "none", "formation_energy_with_spin_orbit_eV_per_atom": -2.221, "band_gap_with_spin_orbit_eV": 4.47, "least_direct_gap_with_spin_orbit_eV": 4.49, "dimensions_of_bonding": 3, "is_polar": false, "nearest_neighbours_Å": {"P–O": 1.49, "Bi–O": 2.35, "K–O": 2.72}, "neighbours": {"K": "11 O at 2.72 to 3.57 Å [2 more O at 3.91 to 4.02 Å]", "Bi": "8 O at 2.35 to 2.52 Å [BiO₈ square antiprism]", "P1, P2, P3 and P4": "4 O at 1.49 to 1.61 Å", "O1": "2 P at 1.60 and 1.61 Å (126° apart)", "O2, O3, O9, O10 and O11": "1 P at 1.49 to 1.50 Å, 1 Bi at 2.40 to 2.52 Å and 1 K at 2.72 to 2.99 Å", "O4, O6 and O7": "2 P at 1.59 to 1.61 Å (130 to 135° apart) and 1 K at 3.21 to 3.44 Å", "O5": "1 P at 1.49 Å, 1 Bi at 2.47 Å (P–O–Bi 128°) and 1 K at 3.57 Å", "O8": "1 P at 1.49 Å and 1 Bi at 2.35 Å (P–O–Bi 143°)", "O12": "1 P at 1.49 Å, 1 Bi at 2.46 Å (P–O–Bi 148°) and 2 K at 3.25 and 3.29 Å"}, "shortest_distances_of_other_pairs_Å": {"K–P": 3.38}, "lowest_mixture_of_other_formulas": [{"formula": "BiP3O9", "space_group": "P2_1/c", "share_of_atoms": 0.722, "formation_energy_eV_per_atom": -2.166, "structure_is_from": "the Materials Project"}, {"formula": "KPO3", "space_group": "P2_1/c", "share_of_atoms": 0.278, "formation_energy_eV_per_atom": -2.45, "structure_is_from": "the Materials Project"}], "energy_above_that_mixture_meV_per_atom": -11}, "measured": ["Measured at an unlisted temperature: a = 10.443 Å, b = 8.989 Å, c = 12.796 Å and β = 126.00° (Jaouadi et al., Journal of Alloys and Compounds 354, 104, 2003; COD 1531619). The relaxed volume is 1.4% larger. In the measured cell, the relaxed fractional coordinates put every atom within 0.06 Å of its measured place.", "Measured: volume 13.50 Å³/atom (diffraction)."], "notes_on_the_results": {"notes": ["Through its 8 O, Bi shares corners with 8 P. Through its 4 O, each P shares corners with 2 Bi and 2 P (P–O–P 126 to 135°). That count leaves out K.", "The relaxed crystal is itself among the listed phases, one from the Materials Project, and the Materials Project or the COD lists a sample in its space group.", "No moments survive from a start with parallel spins.", "The band gap is indirect, from Γ to a point near k = (0.53, 0.42, −0.12). The least direct gap lies at a point near k = (0.12, 0, −0.45). Here k is in the reciprocal axes of the conventional cell.", "Its band edges weren't searched for again with spin–orbit coupling, so its gap with that may be too wide.", "Without spin–orbit coupling, a wide gap in r²SCAN of an oxide of Bi is typically within about 10% of the measured edge of absorption."]}, "run_times": {"relaxation_and_ground_state": ["The learned potential PET-MAD, first guess at the structure, which DFT may not use (72 atoms): 26 s on 4 vCPUs (AMD EPYC).", "r²SCAN single point, 3 runs (72 atoms): from 10 s (8 k-points) to 27 s (12 k-points, spin-polarised) on 16 vCPUs (AMD EPYC), summing to 62 s.", "r²SCAN relaxation (72 atoms, 12 k-points, 8 steps): 36 s on 16 vCPUs (AMD EPYC).", "r²SCAN single point with band energies, 4 runs (72 atoms, 12 k-points): from 27 s (bands at 15 k-points) to 58 s (bands at 34 k-points) on 16 vCPUs (AMD EPYC), summing to 3.1 min.", "r²SCAN+SOC single point with band energies (72 atoms, 8 k-points, bands at 15 k-points): 62 s on 16 vCPUs (AMD EPYC).", "Together these used 95 vCPU-minutes."]}}